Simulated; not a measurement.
{"film": "amorphous In–Ga–Zn oxide (In:Ga:Zn = 4:2:3)", "defect": "one H in an oxygen vacancy", "method": "Plane-wave PAW DFT in VASP 6.6.1, with the potentials In_d, Ga_d_GW, Zn, O and H, at 450 eV, in a periodic amorphous cell of about 72 metal atoms, made self-consistent at the one k-point (¼, ¼, ¼). Each run begins with a rough one in PBEsol, which in a charged cell gives a BRMIX warning, as it starts from neutral atoms. Every run is a single point at a structure that r²SCAN relaxed in our DFT code, in a cell that a learned potential had quenched. A defect's structure is a minimum from a search about one site. It needn't be the lowest there, nor its charge the stable one. The cell has one defect for about 100 O, and a uniform background cancels any charge. Its O are matched to the perfect film's by the least movement, which also names any vacant site, and a distance from the defect is from the nearest of that site and its H. r²SCAN and LAK are meta-GGAs, and HSE06 is a screened hybrid. A shift is a core electron's binding energy, as XPS sees it, less its element's mean in the perfect cell. An initial-state shift has no hole, and is that of the depth of r²SCAN's 1s level, for the metals too. A shift with the hole comes from the cost in total energy of taking an electron from one atom's O 1s, In 3d, Ga 2p or Zn 2p shell and out of the cell, while the valence electrons relax, without spin, and the atoms and the other core electrons are held. That cost less the 1s level's depth is set against its mean over eight O, or two atoms of that metal, drawn at random from the perfect cell, and the difference is added to the initial-state shift. A defect's cell is aligned with the perfect one on the levels of the half of the atoms that lie furthest from the defect. The atoms described are any hydroxyl's O, the nearest metal to any H on metal and, where electrons are trapped, the nearby metal or pair of metals whose spheres gain most s electrons in r²SCAN. Beside an H, those must also match the metals that hold the electrons in our DFT code. If that leaves no O or no metal, the most changed one is added, which is that within 4 Å whose 1s level the defect moves most, up or down. In, Ga and Zn count as bonded to O within 2.65, 2.35 and 2.5 Å, and to H within 2.45, 2.2 and 2.25, and H to O within 1.3.", "film's_making": "The film is modelled by 6 cubic, periodic and stoichiometric cells of 168 atoms, with no surface and no hydrogen of their own. A learned potential cooled each from a melt, at 10 K/ps from 1,900 to 700 K, at no pressure. 2 more of this film's cells were dropped for beginning to crystallise. r²SCAN relaxed the cells to zero pressure, though a cube keeps a shear stress of about 1 GPa, and aged them: it put a vacancy (neutral, and +2) or a proton at each O, or a hydride beside each metal atom, relaxed, undid that and relaxed again, and kept any form that was over 0.04 eV lower with no O–O or metal–metal bond. A wider search can still find lower ones. A sputtered or ALD film isn't made so, and its structure may differ.", "known_errors": "An initial-state shift can have the wrong sign beside a defect: in our first 450 or so defects, r²SCAN's hole added 0.4 to 1.0 eV at a hydroxyl, and took 0.3 to 1.0 eV from a metal with trapped electrons, 0.2 ± 0.1 from a hydride's metal and 0.1 ± 0.2 from an O beside a vacancy. Beside a charged defect that was alone, with no free carriers, the shifts would be roughly 0.2 eV higher for each positive charge and lower for each negative one, which can be 100% of them, and that isn't added. The few drawn atoms leave the zero of the shifts with a hole unsure by about 0.04 eV, or 8% of a shift of 0.5 eV. In five defects' cells, a cutoff of 600 eV or four k-points moved r²SCAN's shifts by at most 0.01 eV, or 2% of their mean size. Between gases, such shifts were within about 5% of those of PySCF with all electrons, though each metal had only two or three gases. No larger cell was tried, and no second code has repeated a film.", "lab_check": "Against hydroxyls' measured O 1s shifts in eight crystalline hydroxides and oxyhydroxides, r²SCAN's were 14% (0.16 eV) off on average, mostly too small, which passes our bar of 25%. LAK's and HSE06's were 12% off. In amorphous InGaZnO₄, ZnGa₂O₄ and ZnAl₂O₄, seven separations of O 1s from a metal's line, less the same in that metal's own oxide, were 92% (0.23 eV) off in r²SCAN, which misses that bar, though the sources themselves scatter by 0.1 to 0.3 eV. The shifts of metal–metal bonds in GaSe and InSe had the right sign and were 33% too small, but are too few for a test. No shift at a vacancy or a hydride was checked.", "series": "XPS shifts: single H atoms in oxygen vacancies in amorphous In–Ga–Zn oxide (In:Ga:Zn = 4:2:3)", "cell": {"name": "cell 3, site 123", "atoms_with_no_defect": "In32 Ga16 Zn24 O96", "side_Å": 13.0, "film's_density_g/cm³": 6.04}, "charge": "−1", "hydrogen_is": "H on metal", "metals_about_the_vacant_site_in_the_perfect_film": "In2Zn2", "atoms_within_4_Å_of_the_defect_or_described_below,_by_their_numbers_in_this_cell,_xyz_in_Å": "the vacant site: 0.21 0.50 -0.21; H 167: 0.00 0.00 0.00; Zn 63: 1.63 -0.55 0.25; Zn 49: -0.87 0.70 1.39; In 22: -0.72 0.69 -2.04; O 86: -0.98 2.39 0.26; In 1: 1.28 2.71 -0.21; O 101: 2.40 1.19 0.96; O 128: 0.74 2.20 -2.20; O 118: -2.12 -0.72 -1.63; O 109: 0.37 -2.55 -1.16; O 74: 2.55 -0.70 -1.49; O 104: 1.72 -2.17 1.26; O 72: 0.37 0.90 2.94; Zn 56: -1.52 -2.49 -1.29; O 90: -2.47 0.06 2.20; O 127: 0.65 -0.18 -3.46; O 166: -2.29 -2.87 0.50; In 27: 2.70 1.17 -2.88; O 75: -2.14 2.18 -2.55; O 149: 3.25 2.44 -1.21; In 29: 1.27 -2.11 -2.92; Zn 61: 2.28 0.78 3.00; O 82: 0.88 3.89 1.45; Zn 71: -2.55 -1.89 2.23; In 2: 0.67 -3.85 0.41; In 5: -2.95 2.88 -0.61", "about_this_form": ["A wider search in r²SCAN has since found a lower form at this site and charge.", "In r²SCAN this form's highest filled level lies over the conduction edge or within 0.3 eV of it, so in a larger cell the band may take its electrons.", "Its H is bonded as at charge +1, and metals nearby trap the two further electrons. Except in Ga-rich films with no In, such forms nearly always lie over their site's form at +1 in HSE06, even with the Fermi level at the conduction edge."], "atoms": [{"line": "O 1s of atom 101", "is": "the most changed O within 4 Å", "neighbours_(and_how_many_O_each_metal_has)": "Zn at 2.04 Å (3 O), Zn at 2.08 Å (4 O), In at 2.19 Å (6 O), In at 2.22 Å (6 O)", "from_the_defect_Å": 2.57, "in_the_perfect_film": "Zn at 2.02 Å (4 O), Zn at 2.06 Å (4 O), In at 2.11 Å (6 O), In at 2.26 Å (6 O)", "moved_from_there_Å": 0.19, "initial-state_shift_in_r²SCAN_eV": -0.14, "of_which_the_change_from_the_perfect_film_eV": 0.43, "shift_with_the_hole_eV": {"r²SCAN": -0.51, "LAK": -0.53, "HSE06": -0.54}}, {"line": "Zn 2p of atom 63", "is": "the nearest metal to an H on metal", "neighbours": "O at 1.92, 1.97 and 2.04 Å; H at 1.74 Å; nearest metal Zn at 3.02 Å", "from_the_defect_Å": 1.74, "in_the_perfect_film": "O at 1.91, 1.95, 1.98 and 2.06 Å; nearest metal Zn at 3.08 Å", "moved_from_there_Å": 0.14, "initial-state_shift_in_r²SCAN_eV": 0.43, "of_which_the_change_from_the_perfect_film_eV": 0.87, "shift_with_the_hole_eV": {"r²SCAN": 0.17, "LAK": 0.18, "HSE06": 0.2}}, {"line": "In 3d of atom 5", "is": "a metal with a share of the trapped electrons", "neighbours": "O at 2.18, 2.21 and 2.21 Å; nearest metal Zn at 2.65 Å", "from_the_defect_Å": 3.98, "in_the_perfect_film": "O at 2.10, 2.12, 2.12, 2.13 and 2.20 Å; nearest metal Ga at 3.06 Å", "moved_from_there_Å": 1.12, "s_electrons_gained_in_r²SCAN": 0.22, "initial-state_shift_in_r²SCAN_eV": 0.36, "of_which_the_change_from_the_perfect_film_eV": 0.17, "shift_with_the_hole_eV": {"r²SCAN": -0.33, "LAK": -0.32, "HSE06": -0.38}}], "other_atoms_within_4_Å": {"columns": "the atom (and its neighbours), its distance from the defect in Å, its initial-state shift in r²SCAN, and the change in that from the perfect film, in eV", "rows": ["Zn 49 (3 O and 1 H, was 4 O) 1.78 0.45 0.51", "In 22 (4 O and 1 H, was 5 O) 2.06 0.60 0.64", "O 86 (In2GaZn) 2.28 0.07 0.29", "In 1 (6 O) 2.46 0.32 0.21", "O 128 (In4) 2.67 0.27 0.38", "O 118 (In2Zn) 2.77 -0.16 0.28", "O 109 (In2Zn) 2.83 -0.17 0.20", "O 74 (In2GaZn) 2.92 0.26 0.18", "O 104 (InGaZn) 3.05 -0.24 0.05", "O 72 (GaZn2) 3.10 -0.14 0.24", "Zn 56 (4 O) 3.19 0.05 0.21", "O 90 (InZn2) 3.31 -0.62 -0.18", "O 127 (In4) 3.35 0.37 -0.04", "O 166 (InZn2) 3.71 -0.07 -0.21", "In 27 (7 O) 3.71 0.68 -0.02", "O 75 (In4) 3.72 0.38 0.13", "O 149 (In3Ga) 3.74 0.10 -0.09", "In 29 (5 O) 3.82 0.05 0.15", "Zn 61 (4 O) 3.83 -0.15 0.24", "O 82 (InGaZn) 3.83 -0.28 0.20", "Zn 71 (4 O, was 3 O) 3.88 0.02 -0.51", "In 2 (5 O) 3.93 0.07 0.12"]}, "initial-state_shifts_in_r²SCAN_of_the_cell's_95_O": {"mean_change_from_the_perfect_film_of_the_14_within_4_Å_eV": 0.13, "greatest_eV": {"here": 1.01, "at_the_same_sites_in_the_perfect_film": 1.06}, "number_over_+0.8_eV": {"here": 1, "at_the_same_sites_in_the_perfect_film": 2}}, "rough_addition_to_the_shifts_beside_the_defect_if_it_were_alone,_with_no_background_or_free_carriers,_as_a_point_charge_in_the_film's_calculated_static_permittivity_eV": -0.2, "mean_seconds_for_one_hole_on_16_vCPUs,_with_the_last_two_starting_from_r²SCAN's_orbitals": {"the start in PBEsol": 234, "r²SCAN": 404, "LAK": 578, "HSE06": 2718}, "run_times": ["r²SCAN ground state, with core levels and field gradients, in VASP, 2 runs (168 atoms): 706 to 918 s each on 16 vCPUs (AMD EPYC).", "single points with a core hole in r²SCAN, then LAK, then HSE06, in VASP, 3 runs (168 atoms): 3,402 to 4,429 s each on 16 vCPUs (AMD EPYC).", "LAK ground state, with core levels and field gradients, in VASP (168 atoms): 792 s on 16 vCPUs (Intel Xeon).", "HSE06 ground state, with core levels and field gradients, in VASP (168 atoms): 3,969 s on 16 vCPUs (AMD EPYC)."]}